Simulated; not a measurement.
{"formula": "CsBaNbSe4", "space_group": "P2_1/m", "property": "spin–orbit splittings at the band edges", "method": {"name": "r²SCAN with spin–orbit coupling", "program": "dft", "known_error": "In our tests on 11 semiconductors with no atom heavier than tellurium, r²SCAN's split-off energies were typically 5% under the measured ones (in Carrier and Wei, arXiv:cond-mat/0403409), while its gaps are usually too narrow, and its spin splittings have had only one test against measurement (Sakano et al., arXiv:1205.3005)."}, "notes": ["The bands, and so the gap, were made self-consistent with spin–orbit coupling, with no atom moved.", "The crystal has an inversion, which with time reversal keeps every level twofold, so no band's spins are split.", "Coordinates of k are in the reciprocal axes of the conventional cell.", "The remaining notes are on the crystal's structure and ground state.", "The gap in r²SCAN+rVV10 is typically 20 to 30% too narrow, by our tests."], "structure": {"cell": {"a": 7.038, "b": 7.274, "c": 10.139, "beta": 110.01}, "sites": [["Cs", "2e", 0.179, 0.25, 0.4148], ["Ba", "2e", 0.2822, 0.25, 0.968], ["Nb", "2e", 0.6794, 0.25, 0.7971], ["Se", "2e", 0.8618, 0.25, 0.0463], ["Se", "2e", 0.9034, 0.25, 0.6657], ["Se", "4f", 0.4596, 0.5109, 0.7454]], "relaxed_in": "r²SCAN+rVV10", "starting_structure": "a calculated one from the Alexandria database"}, "values": {"r²SCAN_gap_without_the_coupling_eV": 2.04, "r²SCAN_gap_with_the_coupling_eV": 2.03, "valence_top_at": "zone-boundary point k = (0.5, 0, −0.5)", "conduction_bottom_at": "near k = (0.04, 0, −0.08)", "valence_spin_splitting_meV": 0, "valence_spin_splitting_coefficient_α_eV_Å": 0, "conduction_spin_splitting_meV": 0, "conduction_spin_splitting_coefficient_α_eV_Å": 0}, "ground_state": {"method": "r²SCAN+rVV10", "program": "dft", "energy_above_hull_meV_per_atom": 0, "magnetic_order": "none"}, "notes_on_the_results": {"notes": ["Without the coupling, neither edge is a threefold level that lies clear of the other bands, so no split-off energy is given."]}, "run_times": {"this_property": ["r²SCAN single point (14 atoms, 24 k-points): 22 s on 4 vCPUs (Intel Xeon).", "r²SCAN single point (14 atoms, 90 k-points): 9 s on 16 vCPUs (AMD EPYC).", "r²SCAN single point with band energies, 2 runs (14 atoms, 24 k-points): 14 s (bands at 31 k-points) and 23 s (bands at 76 k-points) on 16 vCPUs (Intel Xeon).", "r²SCAN single point with band energies, 2 runs (14 atoms, 24 k-points, bands at 20 k-points): 35 to 38 s each on 4 vCPUs (Intel Xeon).", "r²SCAN+SOC single point with band energies (14 atoms, 24 k-points, with a search for the band edges over many further k-points): 45 s on 16 vCPUs (Intel Xeon).", "Together these used 31 vCPU-minutes."]}}